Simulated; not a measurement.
{"formula": "CuCl", "space_group": "F-43m", "property": "the electronic permittivity and Born charges in a chosen functional, on the same structure", "method": {"name": "the electrons' response, starting from the crystal as relaxed in r²SCAN", "program": "our DFT code", "settings": {"functional": "pbesol"}, "run_in": "PBEsol", "as_run": ["Our DFT code calculated the response to a field by perturbation theory in PBEsol, on the structure from r²SCAN."], "by_quantity": ["birefringence: PBEsol, on the structure from r²SCAN, of the electrons alone, at long wavelengths; in size", "electronic permittivity: PBEsol, on the structure from r²SCAN", "refractive index: PBEsol, on the structure from r²SCAN, of the electrons alone, at long wavelengths"], "in_general": "Perturbation theory in the chosen functional, with no U, gives the electrons' response to a uniform field, with local fields and exchange and correlation. The structure and magnetic order stay the ground state's, so a difference between functionals is the electrons' alone. Against about 20 crystals' measurements, the mean permittivity in PBEsol was typically 10% high, in r²SCAN 4% high and in HSE06 2% off, more at narrow gaps. Our DFT code, or in a repeat VASP, gives the permittivity and the Born charges, and our own scripts impose the crystal's symmetry and the charges' sum rule, and take square roots for the indices."}, "notes": ["Our DFT code calculated the response to a field by perturbation theory in PBEsol, on the structure from r²SCAN."], "values": {"electronic_permittivity_in_PBEsol": 5.65, "refractive_index_in_PBEsol": 2.378, "birefringence_in_PBEsol": 0}, "structure": {"cell": {"a": 5.357}, "sites": [["Cu", "4a", 0, 0, 0], ["Cl", "4c", 0.25, 0.25, 0.25]], "relaxed_in": "r²SCAN", "starting_structure": "a measured one from the Crystallography Open Database"}, "notes_on_the_results": {"notes": ["Electronic permittivity ε∞, with the ions held: 5.65. Well below the gap and above the vibrations, the mean gives a refractive index of 2.378.", "Born charges in e, as means over directions: Cu +1.11, Cl −1.11."]}, "run_times": {"this_calculation": ["Our DFT code, PBEsol single point (2 atoms, 8×8×8 k-mesh): 1 s on 4 vCPUs (Intel Xeon).", "Our DFT code, PBEsol DFPT permittivity and Born charges with their ground state (2 atoms, 8×8×8 k-mesh, 10×10×10 non-uniform k-mesh for the field's response in a reduced basis): 9 s on 4 vCPUs (Intel Xeon).", "Together these used 40 vCPU-seconds."]}}